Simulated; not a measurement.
{"formula": "Tl2BiPuS4", "space_group": "P2/m", "property": "band gap", "method": {"name": "HSE06, without phonons or spin–orbit coupling", "program": "dft", "known_error": "We have no test on such magnets, and in our tests on four magnetic dioxides of actinides HSE06 missed the measured gap by 0.3 eV on average."}, "notes": ["Whether the gap is direct is judged in the zone of the magnetic cell, which is twice as large as the crystal's primitive cell and folds its bands.", "Spin–orbit coupling, which is left out, may narrow or close this gap.", "In our tests on 266 insulators with bismuth, it took 0.45 eV off the gap in the median, and up to 1.7.", "HSE06 with spin–orbit coupling isn't set up here for magnets.", "The remaining notes are on the crystal's structure and ground state.", "A partly filled 5f shell has several states in r²SCAN, and a calculation can end in one that is up to 0.1 eV per atom above the lowest, with another gap and another ranking of the magnetic orders.", "r²SCAN puts the filled 5f levels of plutonium too high and the empty ones too low, so the real gap may be much wider than r²SCAN's.", "The ground state's two gaps alone don't show whether spin–orbit coupling has inverted the bands.", "r²SCAN+rVV10 can choose the wrong magnetic order, or give one to a crystal that really has none."], "caution": "The crystal's structure or ground state is in some doubt; see the notes after the results.", "structure": {"cell": {"a": 7.095, "b": 4.12, "c": 7.73, "beta": 107.94}, "sites": [["Tl", "1a", 0, 0, 0], ["Tl", "1e", 0.5, 0.5, 0], ["Bi", "1f", 0, 0.5, 0.5], ["Pu", "1g", 0.5, 0, 0.5], ["S", "2m", 0.2399, 0, 0.7086], ["S", "2n", 0.2691, 0.5, 0.2948]], "relaxed_in": "r²SCAN+rVV10", "starting_structure": "a calculated one from the Alexandria database"}, "values": {"band_gap_eV": 1.6, "gap_type": "direct", "least_direct_gap_eV": 1.6, "band_gap_with_spin_orbit_eV": null}, "ground_state": {"method": "r²SCAN+rVV10", "program": "dft", "energy_above_hull_meV_per_atom": 0, "band_gap_eV": 0.68, "band_gap_with_spin_orbit_eV": 0.05, "magnetic_order": "antiferromagnetic"}, "notes_on_the_results": {"notes": ["The remaining notes are on the crystal's structure and ground state.", "The ground state's moments on plutonium are the spins alone, without the orbital moments that spin–orbit coupling brings. The real moments on plutonium, and their order, may be quite different, or they may vanish."]}, "run_times": {"this_property": ["HSE06 single point with band energies (16 atoms, 3×3×3 k-mesh, bands at 8 k-points, spin-polarised): 12 min on 16 vCPUs (Intel Xeon).", "HSE06 single point with band energies (16 atoms, 3×3×3 k-mesh, bands at 8 k-points, spin-polarised): 4.0 min on 32 vCPUs (AMD EPYC).", "PBEsol+U single point, 2 runs (16 atoms, 6 k-points, spin-polarised): 6 to 10 s each on 4 vCPUs (AMD EPYC).", "PBEsol+U search for the lowest filling of the orbitals (16 atoms, 6 k-points, spin-polarised, light settings): 30 s on 4 vCPUs (AMD EPYC).", "Together these used 5.5 vCPU-hours."]}}